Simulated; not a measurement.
{"formula": "La2ScNi2", "space_group": "P4/mbm", "property": "orbital make-up of the electronic states", "method": {"name": "r²SCAN, with Löwdin's projections of the states", "program": "our DFT code", "known_error": "In our tests on 61 crystals, our DFT code and VASP agreed within 0.05 eV on a centre and 1 point on a share nine times in ten, but another choice of orbitals often changes a share by 10 to 60% of itself, and typically moves a centre by 0.1 eV, or by 0.3 for an early metal's d and 0.7 for a metal's p."}, "notes": ["Our DFT code projects the states on free atoms' orbitals, made orthogonal by Löwdin's method, and our own script averages over energy, so counts and shares are approximate.", "A shell's centre is the mean energy of the middle 80% of its filled states, over all its element's atoms, and its marks are the means around their 10% and 90% points. Its count includes its share of the bonds, so a formally empty shell has one too.", "Energies are from the Fermi level, and states are counted down to −12 eV, or −17 for La 5d and Sc 3d. A shell may have gaps between its marks, so its centre is a mean and needn't be a level. Weight in a distant band can pull a mark far out, and the centre too.", "Densities of states are of both spins, and are converged to about 5%, except beside narrow peaks and in dips. Those at the Fermi level are averaged over about 0.1 eV, so beside a steep edge they take in its tail.", "The rest of the states lies in shells that aren't named, such as most elements' outer s, or in no orbital, as between the atoms. Most metals' empty p shells aren't projected on, so their neighbours' counts and shares take in part of that weight.", "The d shells of La and Sc are wide enough to take in part of the neighbours' states, so their weight in the filled states and at the Fermi level can be too high.", "The f shell of La is empty in the free atom, so its count is mixed in from other states, and its weight in the filled states and at the Fermi level depends much on the projection."], "structure": {"cell": {"a": 7.54, "c": 3.974}, "sites": [["La", "4g", 0.1743, 0.6743, 0], ["Sc", "2b", 0, 0, 0.5], ["Ni", "4h", 0.377, 0.877, 0.5]], "relaxed_in": "r²SCAN", "starting_structure": "a calculated one from the Alexandria database"}, "values": {"filled_shells": {"La 5d": {"electrons_per_atom": 2.5, "centre_eV": -1.86, "lower_mark_eV": -3.4, "upper_mark_eV": -0.2}, "La 4f": {"electrons_per_atom": 0.2, "centre_eV": -1.37, "lower_mark_eV": -2.5, "upper_mark_eV": -0.2}, "Sc 3d": {"electrons_per_atom": 1.7, "centre_eV": -1.19, "lower_mark_eV": -2.9, "upper_mark_eV": -0.1}, "Ni 3d": {"electrons_per_atom": 8.9, "centre_eV": -1.85, "lower_mark_eV": -2.5, "upper_mark_eV": -1.2}}, "states_at_the_fermi_level_per_eV_per_atom": 1.02, "mean_states_per_eV_per_atom_in_ranges_from_the_fermi_level": {"−1.5 to 0 eV": 1.11, "−0.3 to 0 eV": 0.96, "0 to 0.3 eV": 0.94, "0 to 1.5 eV": 1.4}, "shares_at_the_fermi_level_percent": {"La 5d": 45, "Sc 3d": 24, "Ni 3d": 13, "La 4f": 5, "the rest": 12}, "states_at_the_fermi_level_per_eV_per_atom_of_its_element": {"La 5d": 1.16, "La 4f": 0.13, "Sc 3d": 1.25, "Ni 3d": 0.33}}, "ground_state": {"method": "r²SCAN", "program": "our DFT code", "energy_above_hull_meV_per_atom": 128, "magnetic_order": "none"}, "notes_on_the_results": {"notes": ["Within 1.5 eV of the Fermi level the density of states, per eV and atom and averaged over about 0.1 eV, is highest (3.41) at the lower end of that range. Within 1.5 eV of the Fermi level it is lowest (0.49) at −0.70 eV."]}, "run_times": {"this_property": ["Our DFT code, r²SCAN single point with density of states (10 atoms, 225 k-points, 1,377-point k-mesh for the density of states): 19 s on 16 vCPUs (AMD EPYC)."]}}